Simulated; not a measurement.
{"formula": "MgHg4Se5", "space_group": "I-4m2", "property": "Raman spectrum", "method": {"name": "harmonic modes at Γ, from force constants by displacements in r²SCAN+rVV10", "program": "The DFT code, with our own scripts for the modes and their symmetries", "known_error": "In our tests on 8 metals, half of 23 measured Raman lines were met within 2.1%, but three were 13 to 15% off."}, "notes": ["Only a few kinds of bond are examined in naming a mode's motion, so it may also stretch others.", "The lines' areas aren't calculated.", "The k-points can move a metal's low modes far: in our tests a denser mesh raised one by half in one metal, and made a large imaginary one real in another.", "The values leave out spin–orbit coupling."], "caution": "Some of these results are doubtful; see the notes after them.", "values": {"lines_allowed_by_symmetry": 18, "strongest_line_cm-1": null, "strongest_line_percent_of_area": null, "strongest_line_efficiency_1e-9_per_cm_per_sr": null, "total_efficiency_1e-9_per_cm_per_sr": null, "lines": [{"frequency_cm-1": 10, "symmetry": "E", "kinetic_energy_and_motion": "Hg 86%"}, {"frequency_cm-1": 18, "symmetry": "E", "kinetic_energy_and_motion": "Hg 84%, Se 16%"}, {"frequency_cm-1": 22, "symmetry": "E", "kinetic_energy_and_motion": "Hg 81%, Se 18%"}, {"frequency_cm-1": 45, "symmetry": "E", "kinetic_energy_and_motion": "Se 66%, Mg 21%"}, {"frequency_cm-1": 55, "symmetry": "A1", "kinetic_energy_and_motion": "Hg 78%, Se 22%"}, {"frequency_cm-1": 65, "symmetry": "B2", "kinetic_energy_and_motion": "Hg 71%, Se 26%"}, {"frequency_cm-1": 92, "symmetry": "A1", "kinetic_energy_and_motion": "Hg 95%"}, {"frequency_cm-1": 117, "symmetry": "B2", "kinetic_energy_and_motion": "Se 57%, Hg 39%; stretches Hg–Se"}, {"frequency_cm-1": 129, "symmetry": "E", "kinetic_energy_and_motion": "Se 76%, Hg 23%; stretches Hg–Se"}, {"frequency_cm-1": 142, "symmetry": "E", "kinetic_energy_and_motion": "Se 82%, Hg 18%; stretches Hg–Se"}, {"frequency_cm-1": 149, "symmetry": "B2", "kinetic_energy_and_motion": "Se 76%, Hg 19%; stretches Hg–Se"}, {"frequency_cm-1": 156, "symmetry": "E", "kinetic_energy_and_motion": "Se 85%, Hg 15%; stretches Hg–Se"}, {"frequency_cm-1": 165, "symmetry": "E", "kinetic_energy_and_motion": "Se 86%; stretches Hg–Se"}, {"frequency_cm-1": 169, "symmetry": "A1", "kinetic_energy_and_motion": "Se 91%"}, {"frequency_cm-1": 171, "symmetry": "A1", "kinetic_energy_and_motion": "Se 83%, Hg 17%; stretches Hg–Se"}, {"frequency_cm-1": 171, "symmetry": "B2", "kinetic_energy_and_motion": "Se 94%; stretches Hg–Se"}, {"frequency_cm-1": 283, "symmetry": "E", "kinetic_energy_and_motion": "Mg 75%, Se 25%; stretches Mg–Se"}, {"frequency_cm-1": 290, "symmetry": "B2", "kinetic_energy_and_motion": "Mg 86%; stretches Mg–Se"}], "optical_modes_by_where_symmetry_allows_them": {"Raman": "4A1", "Raman and infrared": "5B2 + 9E"}}, "structure": {"cell": {"a": 4.322, "c": 30.379}, "sites": [["Mg", "2a", 0, 0, 0], ["Hg", "4e", 0, 0, 0.199], ["Hg", "4e", 0, 0, 0.403], ["Se", "2c", 0, 0.5, 0.25], ["Se", "4f", 0, 0.5, 0.0457], ["Se", "4f", 0, 0.5, 0.6481]], "relaxed_in": "r²SCAN+rVV10", "starting_structure": "a calculated one, made by putting other elements into a structure from the Materials Project or the Crystallography Open Database and relaxing it with the learned potential PET-OMat"}, "ground_state": {"method": "r²SCAN+rVV10", "program": "dft", "energy_above_hull_meV_per_atom": 31, "magnetic_order": "none"}, "notes_on_the_results": {"notes": ["In r²SCAN+rVV10 the crystal has no gap, so any laser would be in resonance.", "The lowest frequency is too near zero to tell whether the crystal would distort, since for such a vibration a real one under 20 cm⁻¹ can't be told from an imaginary one.", "Its harmonic spectrum, by frozen waves, leaves it unsettled whether any mode is imaginary.", "The remaining notes are on the crystal's structure and ground state.", "The ground state's bands, in r²SCAN+rVV10, touch or overlap only slightly, and that functional can close a real gap."]}, "run_times": {"this_property": ["r²SCAN+rVV10 finite-difference Γ-point phonons with their ground state (10 atoms, 324 k-points): 8.3 min on 16 vCPUs (AMD EPYC)."]}}